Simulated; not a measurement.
{"formula": "CaCoSi4O10", "space_group": "Ccce", "property": "magnetic ground state among collinear orders", "method": {"name": "r²SCAN+U (U = 2.3 eV on Co)", "program": "dft", "known_error": "On oxides and halides with a U in our tests, it told rightly whether a magnet has a net moment or is an antiferromagnet in 158 of 184, missed measured ordered moments by 0.3 μB on average, and gave an order to 10 of 11 that really have none. Its competing phases and elements may have used any of our builds. Put on one zero, their energies agreed within 0.13 meV per atom in nine of ten, but about one magnetic run in fifty ended in another state."}, "notes": ["The moments are spins alone, and a site's is that within a sphere whose radius is about 0.4 of its atom's shortest bond.", "A label such as O6 counts that element's sites, in the structure's order.", "In our tests on oxides, the gap in r²SCAN with a U missed measured ones by 0.5 eV on average, and was about as often too wide as too narrow.", "With a U, an order of the d orbitals can distort a crystal far more than it really does."], "caution": "Some of these results are doubtful; see the notes after them.", "values": {"magnetic_order": "ferromagnetic", "kind_of_order_is_decided_in_this_method": false, "net_moment_μB_per_formula_unit": 3.0, "magnetisation_T": 0.17, "site_moments_μB": {"Co": 2.56, "O6": 0.04, "O3": 0.04}}, "structure": {"origin_choice": 2, "cell": {"a": 10.416, "b": 10.444, "c": 15.131}, "sites": [["Ca", "8g", 0, 0.25, 0.0003], ["Co", "8h", 0.25, 0, 0.079], ["Si", "16i", 0.0396, 0.0371, 0.3529], ["Si", "16i", 0.2122, 0.2104, 0.8529], ["O", "8e", 0.294, 0.25, 0.25], ["O", "8f", 0, 0.0399, 0.25], ["O", "16i", 0.0744, 0.0728, 0.0818], ["O", "16i", 0.1024, 0.1024, 0.8742], ["O", "16i", 0.1475, 0.1474, 0.3725], ["O", "16i", 0.1783, 0.1762, 0.5809]], "relaxed_in": "r²SCAN+U (U = 2.3 eV on Co)", "starting_structure": "a calculated one from the Materials Project"}, "ground_state": {"method": "r²SCAN+U", "program": "dft", "energy_above_hull_meV_per_atom": 33}, "notes_on_the_results": {"notes": ["The lowest orders that were compared lie within 1 meV per magnetic atom of each other, so in this method the crystal would order only below about 10 K, if at all, unless other pairs of spins couple more strongly.", "The crystal's structure is within 0.1 Å of space group P4/ncc.", "The crystal's relaxation began in space group P4/ncc with 64 atoms in the primitive cell, and didn't keep that symmetry.", "The magnetic order is undecided, since the lowest states are too close to rank with confidence. One of them has opposed spins and no net moment, and the values are for another.", "This is the lowest state found from 11 collinear starts. The gap depends on the order: in r²SCAN+U and on the same k-points, another state, with opposed spins and no net moment, has a gap that is 0.09 eV wider.", "The electrons with a U may settle in several states, and this is the lowest that a search found in this cell. The orbitals with a U have less symmetry than the starting structure, and the atoms were free to follow. A run that starts from free atoms' orbitals, with high parallel spins, ends instead in another insulating state. That lies 4 meV per atom above the lowest state that a search of the orbitals finds, with both on a starting guess that a learned potential had relaxed and DFT hadn't."]}}